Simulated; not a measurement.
{"formula": "Rb4YNp3O12", "space_group": "I4/mmm", "property": "altermagnetism and spin splitting", "method": {"name": "r²SCAN+U (U = 1 eV on Np)", "program": "dft", "known_error": "Its classing of a given order agreed with a second analysis for all 137 antiferromagnets in our tests, so it is as sure as the calculated order and structure."}, "notes": ["These values belong to the calculated collinear order, which may well not be the real one, and another order would have others.", "The values leave out spin–orbit coupling.", "The remaining notes are on the crystal's structure and ground state.", "The moments on neptunium are the spins alone, without the orbital moment, which opposes the spin and is usually as large or larger. The real moments on neptunium, and their order, may be quite different, or they may vanish.", "With spin–orbit coupling a gap in r²SCAN+U is usually too narrow, so it needn't be nearer the real one than the gap without.", "r²SCAN+U can choose the wrong magnetic order, or give one to a crystal that really has none.", "With a U, an order of the f orbitals can distort a crystal far more than it really does."], "caution": "The crystal's structure or ground state is in some doubt; see the notes after the results.", "values": {"is_altermagnet": false, "largest_spin_moment_within_a_sphere_μB": 1.72}, "structure": {"cell": {"a": 8.62, "c": 8.595}, "sites": [["Rb", "8f", 0.25, 0.25, 0.25], ["Y", "2a", 0, 0, 0], ["Np", "2b", 0, 0, 0.5], ["Np", "4c", 0, 0.5, 0], ["O", "4d", 0, 0.5, 0.25], ["O", "4e", 0, 0, 0.2692], ["O", "8i", 0.2651, 0, 0], ["O", "8j", 0.239, 0.5, 0]], "relaxed_in": "r²SCAN+U (U = 1 eV on Np)", "starting_structure": "a calculated one from the Alexandria database"}, "ground_state": {"method": "r²SCAN+U", "program": "dft", "energy_above_hull_meV_per_atom": 15, "magnetic_order": "antiferromagnetic", "kind_of_order_is_decided_in_this_method": false}, "notes_on_the_results": {"notes": ["In the calculated order, spins are opposed in all of the Np2–Np2 pairs at 4.30 Å and in half of the Np1–Np2 pairs at 4.31 Å. An element's sites are numbered as they come in the structure. The real crystal's pattern can be another.", "It isn't an altermagnet, since a translation takes one spin's atoms to the other's, which makes the two spins' bands the same at every k-point. None of the orders that were searched is one.", "The remaining notes are on the crystal's structure and ground state.", "The crystal's relaxation began in space group Im-3m with 20 atoms in the primitive cell, and didn't keep that symmetry.", "The magnetic order is undecided, since the lowest states are too close to rank with confidence.", "The ground state's band edges weren't searched for again with spin–orbit coupling, so its gap with that may be too wide."]}}